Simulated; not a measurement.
{"formula": "PbAs2O4", "space_group": "P2_1/c", "property": "relaxed structure and formation energy", "method": {"name": "r²SCAN", "program": "dft", "known_error": "On oxides and halides in our tests, it missed measured formation enthalpies by 0.07 eV per atom and volumes by 1% on average. Its competing phases and elements may have used one too. Put on one zero, their energies agreed within 0.13 meV per atom in nine of ten, but about one magnetic run in fifty ended in another state."}, "notes": ["A learned potential took the relaxation's first steps, and DFT finished it. No distortion of lower symmetry was looked for, except any that an order of spins or orbitals brings, so the crystal may be unstable against one.", "The values with spin–orbit coupling rest on a further run, with no atom moved. All the others leave it out. In our tests on four compounds of Pb, formation energies lay 0.12 eV per atom below measured enthalpies on average without the coupling, and 0.03 below with it.", "The hull is built from a list of measured and predicted phases of these elements, in the same method. Most of those were relaxed by a learned potential and then loosely by DFT, which in a few left the potential's cell as it was.", "Without spin–orbit coupling, which lowers free atoms of Tl, Pb, Bi and Po, the cohesive energy is too high.", "A label such as As1 counts that element's sites, in the structure's order.", "The formation energy is relative to fcc Pb, black As (not its usual form) and O₂ molecules.", "Our list of phases has no other structure of this formula, so none was compared.", "The gap in r²SCAN is typically 20 to 30% too narrow, by our tests.", "With spin–orbit coupling a gap in r²SCAN is usually too narrow, so it needn't be nearer the real one than the gap without."], "caution": "Some of these results are doubtful; see the notes after them.", "values": {"formation_energy_eV_per_atom": -1.341, "energy_above_hull_meV_per_atom": 0, "cohesive_energy_eV_per_atom": 4.19, "band_gap_eV": 3.31, "gap_is_direct": true, "least_direct_gap_eV": 3.31, "density_g_per_cm3": 5.73, "volume_Å3_per_atom": 17.44, "magnetic_order": "none", "formation_energy_with_spin_orbit_eV_per_atom": -1.297, "band_gap_with_spin_orbit_eV": 3.13, "least_direct_gap_with_spin_orbit_eV": 3.13, "dimensions_of_bonding": 3, "is_polar": false, "nearest_neighbours_Å": {"As–O": 1.74, "Pb–O": 2.26}, "neighbours": {"Pb": "4 O at 2.26 to 2.52 Å [PbO₄, all to one side, with angles of 71 to 147°]", "As1 and As2": "3 O at 1.74 to 1.83 Å [AsO₃ trigonal pyramid]", "O1 and O2": "1 As at 1.74 Å and 2 Pb at 2.26 to 2.52 Å", "O3 and O4": "2 As at 1.80 to 1.83 Å (121 to 122° apart)"}, "shortest_distances_of_other_pairs_Å": {"Pb–Pb": 3.84}, "lowest_mixture_of_other_formulas": [{"formula": "Pb2As2O5", "space_group": "P2_1/c", "share_of_atoms": 0.643, "formation_energy_eV_per_atom": -1.354, "structure_is_from": "the Materials Project"}, {"formula": "As2O3", "space_group": "P2_1/c", "share_of_atoms": 0.357, "formation_energy_eV_per_atom": -1.265, "structure_is_from": "the Materials Project"}], "energy_above_that_mixture_meV_per_atom": -18}, "measured": ["Measured at an unlisted temperature: a = 7.037 Å, b = 11.801 Å, c = 6.137 Å and β = 112.99° (Acta Crystallographica C 44, 2043, 1988; COD 2020175). The relaxed volume is 4.1% larger. In the measured cell, the relaxed fractional coordinates put every atom within 0.08 Å of its measured place.", "Measured on PbAs2O4 (phase not stated): density 5.85 g/cm³ (298 K).", "Measured: volume 16.76 Å³/atom (diffraction)."], "structure": {"cell": {"a": 7.128, "b": 11.976, "c": 6.241, "beta": 113.54}, "sites": [["Pb", "4e", 0.0145, 0.1545, 0.0875], ["As", "4e", 0.293, 0.0843, 0.7062], ["As", "4e", 0.3765, 0.6419, 0.998], ["O", "4e", 0.1834, 0.7274, 0.8104], ["O", "4e", 0.1887, 0.1962, 0.5181], ["O", "4e", 0.2106, 0.5241, 0.9833], ["O", "4e", 0.4445, 0.5907, 0.762]], "relaxed_in": "r²SCAN", "before_relaxation": {"source": "a measured one from the Crystallography Open Database", "space_group": "P2_1/c", "cell": {"a": 7.037, "b": 11.801, "c": 6.137, "beta": 112.99}, "sites": [["Pb", "4e", 0.0161, 0.1515, 0.0964], ["As", "4e", 0.2938, 0.0827, 0.716], ["As", "4e", 0.3775, 0.6441, 0.9956], ["O", "4e", 0.1847, 0.7286, 0.803], ["O", "4e", 0.1936, 0.1967, 0.5271], ["O", "4e", 0.2095, 0.526, 0.9953], ["O", "4e", 0.4418, 0.5852, 0.7565]]}}, "notes_on_the_results": {"notes": ["Through its 4 O, Pb shares edges with 2 Pb, and corners with 4 As. Through its 3 O, each As shares corners with 2 Pb and 2 As (As–O–As 121 to 122°).", "The relaxed crystal is itself among the listed phases, one from the Materials Project, and the Materials Project or the COD lists a sample in its space group.", "No moments survive from a start with parallel spins.", "The band gap is direct, at the zone-boundary point k = (0.5, 0, 0). Here k is in the reciprocal axes of the conventional cell.", "Its band edges weren't searched for again with spin–orbit coupling, so its gap with that may be too wide."]}, "run_times": {"relaxation_and_ground_state": ["r²SCAN single point, 2 runs (28 atoms): 13 s (20 k-points, spin-polarised) and 18 s (90 k-points) on 16 vCPUs (AMD EPYC).", "r²SCAN single point (28 atoms, 20 k-points): 16 s on 4 vCPUs (AMD EPYC).", "r²SCAN relaxation (28 atoms, 20 k-points, 9 steps): 20 s on 16 vCPUs (AMD EPYC).", "r²SCAN single point with band energies, 3 runs (28 atoms, 18 k-points): from 14 s (bands at 17 k-points) to 24 s (bands at 81 k-points) on 16 vCPUs (AMD EPYC), summing to 53 s.", "r²SCAN+SOC single point with band energies (28 atoms, 20 k-points, bands at 13 k-points): 28 s on 16 vCPUs (AMD EPYC).", "Together these used 36 vCPU-minutes."]}}